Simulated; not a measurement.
{"formula": "BaMgRu2Ge2", "space_group": "P4mm", "property": "electric field gradients and quadrupole couplings", "method": {"name": "r²SCAN", "program": "dft", "known_error": "In our tests on 74 crystals, 83 quadrupole couplings of various elements lay typically 10% from the measured ones, and within 25% four times in five, though small ones can be far off."}, "notes": ["The gradients are for atoms at rest. Vzz is the tensor's principal value of largest size. A coupling is the size of eQVzz/h, for the isotope's tabulated quadrupole moment Q (Stone, IAEA, INDC(NDS)-0833, 2021). A site's number counts its element's sites in the structure's order."], "caution": "Some of these results are doubtful; see the notes after them.", "structure": {"cell": {"a": 4.349, "c": 6.988}, "sites": [["Ba", "1a", 0, 0, 0], ["Mg", "1b", 0.5, 0.5, 0.379], ["Ru", "2c", 0.5, 0, 0.6268], ["Ge", "1a", 0, 0, 0.4778], ["Ge", "1b", 0.5, 0.5, 0.8053]], "relaxed_in": "r²SCAN", "starting_structure": "a calculated one from the Open Quantum Materials Database"}, "values": {"sites": {"Ba": {"Vzz_1e21_V_per_m2": -7.81, "asymmetry": 0.0, "isotope": "137Ba", "quadrupole_coupling_size_MHz": 44.6, "highest_NQR_line_MHz": 22.3}, "Mg": {"Vzz_1e21_V_per_m2": 0.19, "asymmetry": 0.0, "Vzz_axis": "along c (towards a neighbouring Ge)", "isotope": "25Mg", "quadrupole_coupling_size_MHz": 0.9, "highest_NQR_line_MHz": 0.27}, "Ru": {"Vzz_1e21_V_per_m2": 5.36, "asymmetry": 0.12, "isotope": "101Ru", "quadrupole_coupling_size_MHz": 59.6, "highest_NQR_line_MHz": 17.8}, "Ge1": {"Vzz_1e21_V_per_m2": 7.07, "asymmetry": 0.0, "isotope": "73Ge", "quadrupole_coupling_size_MHz": 33.5, "highest_NQR_line_MHz": 5.58}, "Ge2": {"Vzz_1e21_V_per_m2": 3.87, "asymmetry": 0.0, "isotope": "73Ge", "quadrupole_coupling_size_MHz": 18.3, "highest_NQR_line_MHz": 3.06}}}, "ground_state": {"method": "r²SCAN", "program": "dft", "energy_above_hull_meV_per_atom": 69, "magnetic_order": "none"}, "notes_on_the_results": {"notes": ["At Ba, Ru, Ge1 and Ge2, a coarser mesh of k-points may change the gradient by up to a quarter, or by 0.04 × 10²¹ V/m² where it is small."]}, "run_times": {"this_property": ["r²SCAN single point with electric field gradients (6 atoms, 3,072 k-points): 18 s on 16 vCPUs (AMD EPYC).", "r²SCAN single point with electric field gradients (6 atoms, 1,440 k-points): 35 s on 4 vCPUs (AMD EPYC).", "Together these used 7.1 vCPU-minutes."]}}